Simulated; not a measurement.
{"material": "amorphous Ge₄₉Te₂₈Se₂₃", "nominal_atomic_percent": {"Ge": 49.0, "Se": 23.0, "Te": 28.0}, "how_its_cells_were_made": "A learned potential (a NEP) cooled 6 melts of about 100 atoms (starting temperature 1200 K) at 0.7 to 2.1 K/ps, under 0.3 GPa, and another, PET-MAD, annealed them. VASP, in r²SCAN+rVV10 without spin, then relaxed each glass's atoms and volume at 0 K. The melts were cooled under a load, which was chosen to bring six trial glasses near their measured densities. So fast a quench leaves more disorder than a real glass has, and the composition may really crystallise or unmix.", "cell": "Number 1 of 6. One cell's values scatter about the glass's.", "atoms_in_the_cell": {"Ge": 49, "Se": 23, "Te": 28}, "structure": {"method": "A learned potential's quench, last relaxed in r²SCAN+rVV10 by our DFT code.", "cubic_cell_side_angstrom": 14.278, "positions_angstrom": {"Ge": [[2.24, 6.44, 2.47], [7.25, 7.25, 2.95], [7.84, 4.67, 8.8], [14.15, 4.26, 9.96], [11.06, 8.74, 4.8], [11.99, 8.32, 12.41], [2.63, 2.08, 6.28], [11.64, 13.03, 12.96], [4.49, 9.61, 8.96], [10.92, 7.07, 9.43], [2.75, 9.0, 12.21], [9.81, 0.78, 13.44], [14.24, 9.98, 6.15], [1.26, 14.21, 11.63], [6.82, 0.95, 10.75], [11.31, 10.51, 13.48], [4.26, 0.47, 13.5], [0.74, 0.48, 6.04], [8.12, 3.08, 10.72], [10.94, 12.52, 5.46], [9.59, 3.77, 2.41], [5.15, 8.05, 1.8], [13.55, 1.5, 1.52], [6.75, 1.37, 7.15], [5.31, 8.85, 12.54], [0.8, 6.3, 6.32], [9.91, 1.44, 3.53], [6.38, 13.88, 0.26], [6.72, 6.91, 11.62], [4.61, 7.59, 5.32], [9.37, 9.19, 1.4], [9.66, 5.4, 5.7], [4.8, 0.89, 5.72], [3.35, 12.25, 8.45], [7.78, 10.58, 9.48], [2.08, 3.72, 12.87], [11.96, 12.58, 2.92], [12.59, 3.92, 12.26], [14.26, 7.59, 13.15], [1.93, 4.29, 5.32], [12.91, 1.93, 6.31], [2.96, 0.23, 9.81], [3.14, 2.08, 2.82], [8.99, 0.93, 5.95], [7.16, 7.27, 8.04], [6.89, 12.93, 3.21], [1.77, 13.31, 4.4], [0.52, 8.75, 9.39], [2.12, 2.23, 8.64]], "Se": [[9.91, 7.57, 6.68], [8.43, 8.14, 10.14], [0.39, 1.89, 12.78], [6.73, 13.9, 8.8], [5.65, 10.73, 10.99], [13.98, 2.03, 8.89], [1.89, 10.54, 10.57], [3.82, 5.37, 4.29], [2.65, 13.03, 13.2], [12.23, 9.15, 10.15], [6.55, 9.84, 7.44], [11.66, 10.44, 6.59], [8.89, 10.4, 13.7], [5.89, 3.45, 7.87], [1.41, 7.13, 11.21], [2.28, 14.12, 2.26], [3.58, 8.86, 3.4], [9.74, 3.82, 7.48], [2.29, 4.43, 9.51], [5.54, 9.96, 0.42], [12.31, 0.86, 3.72], [3.66, 2.56, 0.38], [4.47, 1.58, 11.28]], "Te": [[13.43, 13.16, 0.6], [13.34, 13.02, 10.94], [7.08, 4.25, 12.83], [11.92, 9.69, 1.7], [2.59, 8.07, 7.07], [7.74, 13.29, 12.28], [11.5, 4.83, 4.02], [8.18, 12.65, 5.75], [6.05, 1.35, 3.48], [0.83, 3.8, 3.01], [7.27, 5.21, 4.64], [0.36, 11.25, 3.77], [10.44, 1.98, 11.01], [8.78, 6.7, 0.91], [13.16, 5.79, 8.0], [4.2, 6.08, 0.47], [10.73, 6.02, 12.15], [11.12, 0.12, 7.48], [13.79, 7.69, 4.5], [9.31, 13.58, 2.03], [7.52, 2.05, 0.36], [11.35, 2.85, 0.54], [14.25, 5.2, 14.2], [4.93, 6.82, 9.68], [8.15, 9.64, 3.7], [0.77, 12.79, 7.83], [1.36, 9.38, 0.15], [4.08, 12.6, 5.65]]}}, "density": {"method": "The volume that VASP's r²SCAN+rVV10 gave after the learned potential's quench.", "known_error": "It was about 4% under the measured density in 32 chalcogenide glasses and films.", "g_per_cm3": 5.11}, "thermal_conductivity": {"method": "Calculated by the harmonic theory of Allen and Feldman, in r²SCAN+rVV10 without spin, by our plane-wave PAW DFT code. That relaxed the cell's atoms again at its volume, to 0.003 eV/Å, and found its force constants by perturbation theory, at 300 eV and Γ. They were interpolated to 4×4×4 wavevectors. The long-ranged forces of the Born charges are left out in this cell, where the filled and empty levels at that k-point, which may be a defect's, lie within 0.5 eV, and the levels there are smeared by 0.05 eV. A mode's diffusivity sums its couplings to the others by the heat flux, and we gave that sum's delta function a Gaussian's standard deviation of 0.37 meV, which is four spacings of the lower half of the modes. The modes have Bose–Einstein statistics, and the structure is frozen at every temperature. Anharmonicity, the long free paths of sound waves, any electrons' heat and a film's interfaces are left out.", "known_error": "It usually reads low, and it failed its check on changes. For about 35 chalcogenide glasses and films at room temperature, it gave a median of about 0.75 of the measured value, and 0.6 to 1.15 for eight in ten. Most bulk selenides read about 0.7, as did Ge₂Sb₂Te₅, the best-measured film, while one laboratory's films and two Te-rich glasses mostly read high. It followed the changes among bulk Ge–Ga–Se glasses, but among like tellurides it did worse than assuming none. Other temperatures are unchecked, and many such glasses soften or crystallise below 600 K.", "at_300_k_w_per_m_k": 0.171, "along_x_y_and_z_at_300_k_w_per_m_k": [0.172, 0.16, 0.18], "by_temperature_w_per_m_k": {"100 K": 0.156, "150 K": 0.165, "200 K": 0.168, "250 K": 0.17, "300 K": 0.171, "400 K": 0.172, "500 K": 0.172, "600 K": 0.172}}, "notes_on_the_results": {"remarks": ["1 of the 6 melts showed Bragg peaks at first, and ended amorphous only when cooled again, faster."]}, "run_times": ["r²SCAN+rVV10 relaxation, perturbation theory and Allen–Feldman sums in our DFT code (100 atoms): 850 s on 16 vCPUs (AMD EPYC)."]}